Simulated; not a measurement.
{"formula": "Ca2HgSb", "space_group": "Amm2", "property": "relaxed structure and formation energy", "method": {"name": "r²SCAN+rVV10", "program": "our DFT code"}, "notes": ["A learned potential took the relaxation's first steps, and DFT finished it. No distortion of lower symmetry was looked for, except any that an order of spins or orbitals brings, so the crystal may be unstable against one.", "The values with spin–orbit coupling rest on a further run, with no atom moved. All the others leave it out. In our tests on six compounds, our DFT code and VASP differed by 0.01 eV per atom on average in the coupling's effect on the formation energy.", "The hull is built from a list of measured and predicted phases of these elements, in the same method. Most of those were relaxed by a learned potential and then loosely by DFT, which in a few left the potential's cell as it was.", "The states at the Fermi level are averaged over about 0.1 eV.", "A label such as Ca1 counts that element's sites, in the structure's order.", "Our list of phases has no other structure of this formula, so none was compared."], "structure": {"cell": {"a": 4.534, "b": 4.434, "c": 11.455}, "sites": [["Ca", "2a", 0, 0, 0], ["Ca", "2b", 0.5, 0, 0.2702], ["Hg", "2a", 0, 0, 0.7302], ["Sb", "2b", 0.5, 0, 0.5508]], "relaxed_in": "r²SCAN+rVV10", "before_relaxation": {"source": "a calculated one from the Alexandria database", "space_group": "Amm2", "cell": {"a": 4.599, "b": 4.487, "c": 11.55}, "sites": [["Ca", "2a", 0, 0, 0], ["Ca", "2b", 0.5, 0, 0.2682], ["Hg", "2a", 0, 0, 0.7298], ["Sb", "2b", 0.5, 0, 0.5485]]}}, "values": {"formation_energy_eV_per_atom": -0.93, "energy_above_hull_meV_per_atom": 36, "cohesive_energy_eV_per_atom": 2.92, "band_gap_eV": 0.0, "states_at_fermi_level_per_eV_per_atom": 0.22, "unenhanced_sommerfeld_coefficient_mJ_per_K2_per_mol_of_atoms": 0.52, "density_g_per_cm3": 5.8, "volume_Å3_per_atom": 28.79, "magnetic_order": "none", "formation_energy_with_spin_orbit_eV_per_atom": -0.955, "band_gap_with_spin_orbit_eV": 0.0, "states_at_fermi_level_with_spin_orbit_per_eV_per_atom": 0.22, "dimensions_of_bonding": 3, "is_polar": true, "nearest_neighbours_Å": {"Hg–Sb": 3.06, "Ca–Hg": 3.09}, "neighbours": {"Ca1": "3 Hg (1 at 3.09 and 2 at 3.45 Å) and 4 Sb at 3.22 Å", "Ca2": "4 Hg at 3.20 Å and 3 Sb (1 at 3.22 and 2 at 3.35 Å)", "Hg": "2 Sb at 3.06 Å and 7 Ca (1 at 3.09, 4 at 3.20 and 2 at 3.45 Å)", "Sb": "2 Hg at 3.06 Å and 7 Ca (5 at 3.22 and 2 at 3.35 Å)"}, "shortest_distances_of_other_pairs_Å": {"Ca–Ca": 3.84}, "lowest_mixture_of_other_formulas": [{"formula": "Ca16Sb11", "space_group": "P-42_1m", "share_of_atoms": 0.482, "formation_energy_eV_per_atom": -1.224, "structure_is_from": "Alexandria"}, {"formula": "CaHg2", "space_group": "P6/mmm", "share_of_atoms": 0.375, "formation_energy_eV_per_atom": -0.546, "structure_is_from": "the Materials Project"}, {"formula": "Ca5Sb3", "space_group": "Pnma", "share_of_atoms": 0.143, "formation_energy_eV_per_atom": -1.196, "structure_is_from": "the Materials Project"}], "energy_above_that_mixture_meV_per_atom": 36}, "notes_on_the_results": {"notes": ["The formation energy is relative to fcc Ca, solid Hg and rhombohedral Sb.", "The relaxed crystal is itself among the listed phases, one from Alexandria.", "No moments survive from a start with parallel spins."], "on_the_method": {"known_error": "On compounds with a large volume per atom in our tests, it missed measured formation enthalpies by 0.06 eV per atom and volumes by 1.7% on average. Its competing phases and elements may have used any of our builds. Put on one zero, their energies agreed within 0.13 meV per atom in nine of ten, but about one magnetic run in fifty ended in another state."}}, "run_times": {"relaxation_and_ground_state": ["The learned potential PET-MAD, first guess at the structure, which DFT may not use (4 atoms): 16 s on 4 vCPUs (Intel Xeon).", "Our DFT code, r²SCAN+rVV10 single point, 3 runs (4 atoms): from 7 s (270 k-points, light settings) to 12 s (270 k-points, spin-polarised, light settings) on 4 vCPUs (Intel Xeon 6975P-C), summing to 28 s.", "Our DFT code, r²SCAN+rVV10 relaxation, 2 runs (4 atoms): 40 s (320 k-points, 6 steps) and 49 s (1,944 k-points, 4 steps) on 4 vCPUs (Intel Xeon).", "Our DFT code, r²SCAN+rVV10 single point with band energies (4 atoms, 420 k-points, bands at 318 k-points): 13 s on 4 vCPUs (AMD EPYC 9R45).", "Our DFT code, r²SCAN+rVV10 single point with density of states (4 atoms, 1,500 k-points): 42 s on 4 vCPUs (Intel Xeon 6975P-C).", "Our DFT code, r²SCAN+rVV10+SOC single point with density of states (4 atoms, 1,500 k-points): 29 s on 16 vCPUs (AMD EPYC).", "Together these used 20 vCPU-minutes."]}}